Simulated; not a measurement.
{"material": "amorphous Ta₂₁La₁₉Al₇Te₅₃ oxide", "family": "optical oxide films and glasses", "design": {"base": "Te", "second": "Al", "second_percent": 7, "third": "Ta", "third_percent": 21, "fourth": "La", "fourth_percent": 19}, "nominal_atomic_percent": {"Al": 2.35, "La": 6.39, "O": 66.39, "Ta": 7.06, "Te": 17.82}, "method": "One cell of this glass, which learned potentials quenched from the melt and DFT then relaxed. One cell's values scatter about the glass's. Springs kept the hot anions from pairing. So fast a quench leaves more disorder than a real glass has, and the composition may really crystallise or unmix. VASP then calculated the cells in r²SCAN+rVV10 at one k-point, without spin. A cell counts as relaxed if no force is over 0.15 eV/Å. A learned potential proposes how the ions follow a strain or a field, and directions in which it slides are pinned. That can leave one cell's modulus a fifth too high. The moduli are Voigt's averages, an upper bound. Neighbours are counted within 1.32 times the cation's usual distance to its three nearest anions, and their means are over the cations. The mean bond length averages each kind of bond's median. The formation energy is from the elements' crystals and molecules, whose runs had their own cutoff and k-meshes, with no correction. The electrons' responses are plain r²SCAN's. The spectrum is of independent electrons on a finer mesh, with the empty bands raised by HSE06's shift. Tauc's line is fitted where α is 30,000 to 200,000 per cm, and no gap is given where it ends well below the cells' lowest transitions. The index is at 633 nm, from ε∞ in a finite field, with that spectrum's dispersion.", "check_against_measurements": {"summary": "Against measurements on dense films and bulk glasses of oxides and oxynitrides, this method's mean error, and its root-mean-square error in a change, were: density 1% low and 5% (45 cases); Young's modulus 18% low and 21% (29 cases); index 1% high and 3% (34 cases); dielectric constant κ 3% low and 37% (76 cases); Tauc gap 13% low and 23% (31 cases, and 1 with no value). Over amorphous materials of all sorts, they were 1% high and 2% for 50 bond lengths, and 1% high and 13% for 53 coordination numbers. No formation energy or thermal conductivity was compared.", "properties": {"density": {"bar": "met", "least_change_taken_as_resolved": "12%"}, "Young's modulus": {"bar": "missed, with an error in a change of 21% (23% among films), against a bar of 11% and 64% for predicting no change", "least_change_taken_as_resolved": "26%"}, "refractive index": {"bar": "missed, with an error in a change of 4.1% among films, against a bar of 3.5% and 19% for predicting no change", "least_change_taken_as_resolved": "7%"}, "dielectric constant κ": {"bar": "missed, with an error in a change of 37% (45% among films), against a bar of 15% and 90% for predicting no change", "least_change_taken_as_resolved": "57%"}, "Tauc gap": {"bar": "missed, with an error in a change of 23%, against a bar of 9% and 39% for predicting no change", "least_change_taken_as_resolved": "26%"}, "mean bond length": {"bar": "missed, with an error in a change of 2.7% among films, against a bar of 2% and 22% for predicting no change", "least_change_taken_as_resolved": "4%"}, "mean coordination number": {"bar": "missed, with an error in a change of 13% (15% among films), against a bar of 10% and 69% for predicting no change", "least_change_taken_as_resolved": "17%"}}}, "atoms_in_the_cell": {"Al": 3, "La": 6, "O": 67, "Ta": 7, "Te": 18}, "density_g_per_cm3": 5.913, "youngs_modulus_gpa": 43.119, "mean_coordination": 4.971, "mean_bond_length_angstrom": 2.099, "formation_energy_ev_per_atom": -2.172, "static_dielectric_constant": 21.36, "refractive_index": 2.051, "tauc_gap_ev": 3.969, "bulk_modulus_gpa": 27.854, "shear_modulus_gpa": 17.359, "electronic_dielectric_constant": 4.019, "hse06_gap_between_levels_at_gamma_ev": 3.975, "failures": [], "structure_from_the_learned_potential": {"cubic_cell_side_angstrom": 11.5, "positions_angstrom": {"Al": [[6.249, 4.761, 6.968], [4.675, 6.933, 3.757], [9.008, 8.243, 4.192]], "La": [[1.164, 5.905, 2.59], [4.769, 6.575, 9.269], [9.406, 3.787, 1.15], [0.139, 1.072, 2.387], [5.379, 4.028, 1.081], [6.034, 0.168, 10.561]], "O": [[0.556, 9.981, 6.129], [7.885, 7.046, 4.803], [1.149, 10.455, 2.911], [5.663, 5.528, 3.618], [9.745, 10.015, 8.001], [7.023, 4.273, 5.524], [10.151, 10.77, 1.649], [5.282, 8.06, 5.02], [1.047, 2.557, 9.929], [0.237, 11.272, 10.301], [10.627, 5.889, 1.121], [2.271, 1.572, 3.749], [3.017, 4.748, 9.173], [1.832, 6.045, 11.406], [10.808, 3.15, 3.17], [7.494, 3.665, 2.771], [4.731, 0.636, 3.937], [5.6, 6.406, 6.985], [7.104, 1.71, 8.735], [2.108, 7.911, 6.532], [5.103, 1.412, 0.945], [3.576, 5.806, 1.938], [11.291, 1.234, 5.032], [8.774, 2.106, 5.032], [5.946, 10.353, 5.973], [5.091, 7.962, 2.375], [4.392, 0.264, 8.639], [0.355, 8.565, 11.335], [8.34, 5.118, 10.704], [2.993, 6.977, 4.317], [7.107, 10.455, 8.705], [0.91, 5.874, 7.662], [7.515, 2.742, 11.42], [4.156, 2.963, 2.816], [2.223, 8.175, 2.019], [4.827, 3.806, 7.368], [10.542, 1.891, 0.232], [3.366, 3.415, 11.367], [7.425, 10.615, 0.559], [3.786, 10.567, 2.031], [3.317, 10.074, 5.102], [7.041, 7.361, 9.088], [0.554, 6.253, 4.979], [9.536, 9.261, 5.471], [10.305, 7.549, 3.156], [2.164, 4.367, 4.183], [1.811, 2.746, 6.36], [4.468, 9.807, 10.432], [8.563, 1.344, 2.384], [11.227, 1.356, 7.829], [9.733, 7.628, 9.921], [8.13, 6.03, 2.128], [0.88, 3.796, 1.18], [8.204, 9.04, 2.852], [2.777, 7.846, 9.646], [11.472, 4.862, 9.982], [4.744, 8.696, 7.882], [5.412, 6.198, 0.029], [5.587, 3.737, 9.974], [9.568, 3.003, 9.337], [9.744, 5.714, 7.894], [7.252, 11.299, 3.736], [7.375, 4.732, 8.335], [9.386, 4.842, 4.399], [2.168, 0.932, 1.172], [0.325, 9.061, 8.843], [9.242, 0.414, 9.598]], "Ta": [[7.51, 5.351, 4.046], [7.692, 3.272, 9.646], [10.947, 1.483, 9.968], [8.533, 6.349, 9.315], [8.378, 10.789, 2.089], [1.653, 4.061, 11.064], [3.742, 1.08, 2.173]], "Te": [[1.875, 8.919, 4.831], [3.26, 2.929, 4.629], [5.299, 10.317, 4.178], [10.567, 9.654, 10.194], [6.22, 8.344, 6.634], [11.19, 4.498, 8.16], [10.746, 8.797, 6.893], [9.408, 7.285, 1.484], [8.308, 0.121, 7.954], [1.005, 1.01, 6.476], [7.32, 1.892, 3.753], [2.063, 9.973, 1.351], [10.326, 3.293, 4.964], [4.069, 7.333, 0.923], [2.119, 6.008, 5.971], [3.596, 10.085, 8.793], [1.037, 7.221, 9.989], [4.039, 3.165, 8.988]]}}, "structure_relaxed_by_dft": {"cubic_cell_side_angstrom": 11.594, "positions_angstrom": {"Al": [[6.345, 4.81, 7.061], [4.715, 6.981, 3.814], [9.073, 8.318, 4.194]], "La": [[1.193, 5.936, 2.584], [4.827, 6.67, 9.359], [9.458, 3.789, 1.177], [0.148, 1.051, 2.422], [5.387, 4.054, 1.104], [6.066, 0.144, 10.668]], "O": [[0.557, 10.011, 6.143], [7.948, 7.104, 4.784], [1.151, 10.523, 2.883], [5.701, 5.566, 3.63], [9.812, 10.128, 8.006], [7.088, 4.363, 5.579], [10.195, 10.909, 1.721], [5.32, 8.077, 5.091], [1.052, 2.578, 10.071], [0.226, 11.382, 10.412], [10.694, 5.912, 1.161], [2.301, 1.575, 3.77], [3.082, 4.812, 9.236], [1.804, 6.128, 11.456], [10.885, 3.143, 3.185], [7.509, 3.682, 2.809], [4.74, 0.601, 3.984], [5.693, 6.458, 7.076], [7.201, 1.726, 8.924], [2.081, 7.915, 6.549], [5.09, 1.411, 0.942], [3.577, 5.849, 1.912], [11.376, 1.287, 5.122], [8.853, 2.147, 5.045], [6.006, 10.409, 6.006], [5.106, 7.987, 2.412], [4.476, 0.25, 8.659], [0.396, 8.646, 11.358], [8.443, 5.173, 10.809], [3.018, 7.004, 4.343], [7.201, 10.564, 8.837], [0.929, 5.845, 7.645], [7.529, 2.849, 11.585], [4.203, 2.938, 2.858], [2.234, 8.229, 2.031], [4.936, 3.839, 7.472], [10.641, 1.907, 0.275], [3.395, 3.492, 11.428], [7.472, 10.744, 0.581], [3.792, 10.637, 2.036], [3.333, 10.109, 5.188], [7.109, 7.393, 9.187], [0.572, 6.231, 4.969], [9.619, 9.318, 5.484], [10.352, 7.602, 3.157], [2.216, 4.367, 4.179], [1.815, 2.756, 6.393], [4.51, 9.882, 10.447], [8.577, 1.364, 2.436], [11.343, 1.435, 7.939], [9.815, 7.69, 10.021], [8.189, 6.06, 2.138], [0.913, 3.881, 1.168], [8.257, 9.143, 2.88], [2.802, 7.9, 9.702], [0.031, 4.912, 9.996], [4.806, 8.766, 7.907], [5.405, 6.259, 0.034], [5.644, 3.818, 10.076], [9.637, 3.008, 9.541], [9.854, 5.806, 7.982], [7.24, 11.403, 3.76], [7.492, 4.745, 8.414], [9.438, 4.852, 4.36], [2.175, 0.957, 1.2], [0.318, 9.174, 8.871], [9.369, 0.406, 9.672]], "Ta": [[7.56, 5.398, 4.062], [7.749, 3.332, 9.788], [11.03, 1.524, 10.087], [8.626, 6.407, 9.412], [8.411, 10.9, 2.129], [1.667, 4.126, 11.129], [3.748, 1.05, 2.193]], "Te": [[1.898, 8.977, 4.899], [3.286, 2.931, 4.647], [5.371, 10.422, 4.225], [10.705, 9.751, 10.246], [6.261, 8.379, 6.676], [11.266, 4.554, 8.19], [10.799, 8.895, 6.928], [9.478, 7.297, 1.495], [8.386, 0.131, 8.077], [0.983, 1.056, 6.563], [7.375, 1.936, 3.811], [2.083, 10.009, 1.362], [10.397, 3.336, 4.966], [4.1, 7.388, 0.952], [2.13, 6.026, 5.964], [3.671, 10.184, 8.805], [1.066, 7.294, 10.032], [4.112, 3.243, 9.079]]}}, "run_times": ["melt and quench on the learned potential PET-MAD-S 1.6 (with VASP's single points, to correct its pressure), 6 runs (101 to 102 atoms): 3,785 to 9,733 s each on 4 vCPUs (AMD EPYC, Intel Xeon).", "r²SCAN+rVV10 relaxation in VASP, 6 runs (101 to 102 atoms): 775 to 3,683 s each on 16 vCPUs (AMD EPYC, Intel Xeon).", "r²SCAN response to a field in VASP, 4 runs (101 atoms): 2,128 to 4,049 s each on 16 vCPUs (AMD EPYC, Intel Xeon).", "r²SCAN+rVV10 force constants in VASP, 4 runs (101 atoms): 911 to 1,206 s each on 16 vCPUs (AMD EPYC).", "r²SCAN+rVV10 elastic constants in VASP, 5 runs (101 to 102 atoms): 1,471 to 2,557 s each on 16 vCPUs (AMD EPYC, Intel Xeon).", "HSE06 levels in VASP, 4 runs (101 atoms): 305 to 413 s each on 16 vCPUs (AMD EPYC, Intel Xeon).", "r²SCAN optical spectrum in VASP, 4 runs (101 atoms): 1,098 to 1,522 s each on 16 vCPUs (AMD EPYC, Intel Xeon).", "r²SCAN+rVV10 elastic constants in VASP, with no result: 1,980 s on 16 vCPUs (AMD EPYC)."]}